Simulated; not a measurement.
{"formula": "K3Cr2P3S12", "space_group": "P2_1/c", "property": "a calculation that gave no result", "of": "relaxed structure and ground state", "method": {"name": "r²SCAN", "program": "ABINIT 10.8.3", "in_general": "The crystal is relaxed with density functional theory in ABINIT, a plane-wave PAW code, using r²SCAN, a meta-GGA functional, with spin. DFT starts from a learned potential's guess (PET-MAD or PET-OMat) where that lies near the starting structure, and from the starting structure too where the guess goes far. A few collinear magnetic orders are tried wherever a moment survives, and the relaxation keeps the starting symmetry unless such an order lowers it. All this is at 0 K, for perfectly ordered crystals, without zero-point energy, spin–orbit coupling, a Hubbard U or long-range dispersion forces. ABINIT's PAW files are the JTH set, which was made with PBE."}, "notes": ["Its times may leave out other runs that it had begun."], "structure": {"relaxed_in": null, "starting_structure": "a measured one from the Crystallography Open Database", "before_relaxation": {"space_group": "P2_1/c", "cell": {"a": 9.733, "b": 12.061, "c": 19.311, "beta": 112.65}, "sites": [["K", "4e", 0.2, 0.1284, 0.203], ["K", "4e", 0.279, 0.0841, 0.551], ["K", "4e", 0.29, 0.1001, 0.886], ["Cr", "4e", 0.218, 0.7272, 0.781], ["Cr", "4e", 0.2227, 0.7207, 0.6046], ["P", "4e", 0.027, 0.1618, 0.354], ["P", "4e", 0.244, 0.7408, 0.462], ["P", "4e", 0.487, 0.6349, 0.746], ["S", "4e", 0.064, 0.6675, 0.665], ["S", "4e", 0.071, 0.628, 0.067], ["S", "4e", 0.091, 0.607, 0.253], ["S", "4e", 0.103, 0.668, 0.876], ["S", "4e", 0.115, 0.609, 0.474], ["S", "4e", 0.247, 0.1703, 0.387], ["S", "4e", 0.286, 0.123, 0.722], ["S", "4e", 0.358, 0.684, 0.399], ["S", "4e", 0.381, 0.56, 0.64], ["S", "4e", 0.383, 0.679, 0.062], ["S", "4e", 0.395, 0.703, 0.233], ["S", "4e", 0.411, 0.582, 0.832]]}}, "notes_on_the_results": {"notes": ["It was stopped before it finished."]}, "run_times": {"this_calculation": ["The learned potential PET-OMat, first guess at the structure, which DFT may not use (80 atoms): 22 s on 4 vCPUs (AMD EPYC).", "ABINIT, r²SCAN single point, 2 runs (80 atoms, 4 k-points, spin-polarised, light settings): 2.9 to 3.3 h each on 16 vCPUs (AMD EPYC).", "The learned potential PET-OMat, finite-difference Hessian to precondition DFT's relaxation, 2 runs (80 atoms): 22 to 35 s each on 4 vCPUs.", "ABINIT, r²SCAN relaxation, unfinished (80 atoms, 4 k-points, spin-polarised): 8.0 h on 16 vCPUs (Intel Xeon).", "ABINIT, r²SCAN relaxation, unfinished (80 atoms, 2 k-points, spin-polarised): 55 min on 32 vCPUs (AMD EPYC).", "Together these used 257 vCPU-hours."]}}